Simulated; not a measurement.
{"fragment": "star-C4", "formula": "C4", "abbreviations": {"star-C4": "three bare carbon atoms around a fourth, C4"}, "face": "tetragonal WSi₂(112)", "about": "Part of a survey of atoms and small clusters of C, B, Si and P, some with N or O, which a precursor or co-reactant might leave in the thermal atomic layer deposition of WSi2 on itself. The slab was cut from the crystal at rev-vdW-DF2's lattice (a = 3.226, c = 7.858 Å), and is 8.4 Å thick, with its lowest 57% of atoms held and Si outermost. In rev-vdW-DF2 it had the lowest surface energy of 19 endings of 9 low-index faces that aren't polar, each in its smallest cell, at chemical potentials midway between those of the film's equilibria with its two neighbouring solids. In rev-vdW-DF2's tests of this slab with Cl, CO and an adatom, a finer k-mesh than the energies' moved an energy of adsorption by up to 0.005 eV (0.3%), a wider cell (where the site was the same) by 0.04 eV (2.4%), and more held layers by 0.09 eV (5.5%), where the percentages are of those energies' mean size. Its outer atoms shift off their symmetric places, in patterns that lie within 0.02 eV a cell of one another. The film is taken to be this form of the crystal, though it may grow in another, or be amorphous.", "method": "Plane-wave PAW DFT. rev-vdW-DF2 made the structures and vibrations, from starts that learned potentials proposed, and r²SCAN+rVV10, optB88-vdW and RPBE are single points on those structures. optB88-vdW is close kin to rev-vdW-DF2, so their agreement shows little, and RPBE has no dispersion, so it binds large fragments too weakly. A star marks what is adsorbed. Each fragment is alone in its cell on a clean face, where a film that grows is crowded and rough. Energies are electronic, with no zero-point energy unless they say so. The slab is W24Si60, with its lowest 48 atoms held, in a cell of 1.24 nm² by 22.5 Å, with a dipole correction. Its k-mesh is 2×2 shifted for structures and 3×3 for energies, which are extrapolated from a Gaussian smearing of 0.2 eV. Each energy had a search for lower electronic states. rev-vdW-DF2's also tested for a magnet, and the other methods have spin only where it found one. Free molecules and solids were relaxed in rev-vdW-DF2 too, in cells and meshes of their own, and each method has one cutoff for them and the slab. Atoms count as bonded within 1.22 times the sum of their covalent radii plus 0.1 Å, and hollows of different stacking aren't told apart. Wavenumbers are with the slab held still, so by the reduced mass the stretch of a bond to one of its atoms is too low, by up to about half where that atom is much the lighter.", "search": "The learned potential PET-MAD relaxed 112 starts, which were made by docking it at random sites. It then tried 64 changes to the lowest. Another learned potential relaxed 144 more starts. DFT relaxed 5 of the proposed structures.", "known_errors": ["Against 9 binding energies of H, O and small molecules on Ru, Rh and Ir, derived from measurements, the mean absolute error was 0.33 eV (29% of the mean size) in rev-vdW-DF2, 0.49 (43%) in r²SCAN+rVV10, 0.33 (29%) in optB88-vdW and 0.29 (25%) in RPBE. In rev-vdW-DF2, all of them were too strong. RPBE's error is mostly that of NH₃ and two alkanes, which it binds too weakly or not at all. In rev-vdW-DF2, 7 differences between them of over 0.2 eV (0.61 on average) were 25% off, and 100% had the right sign. So rev-vdW-DF2 missed our pass mark (0.2 eV and 25%, with differences under 50% off and 85% right in sign). Trends between faces are barely tested. No measured case had a halogen, a precursor or a large ligand, or was on Mo or a compound.", "No measured case had B, Si, P, a bare cluster or a C–C scission, and the error in an energy of formation grows with each atom.", "A random 75 early fragments were searched again, about three times as hard and from another seed. In rev-vdW-DF2 that found a state over 0.1 eV lower (3% of a mean formation energy) in 6 of them, by at most 0.8 eV. The larger ones among them had had about 50 to 65 starts on PET-MAD, where later ones have 112."], "first_starts_that_became_something_else_on_PET-MAD": {"CCCC*": 22, "cyclo[C(C)CC]*": 21, "CCC* + C*": 2, "[C]1[C]2[C][C]12*": 1}, "formation_energy_eV": {"reaction": "4 CH4(g) → star-C4* + 8 H2(g)", "rev-vdW-DF2": 7.77, "r²SCAN+rVV10": 8.57, "optB88-vdW": 7.74, "RPBE": 9.11, "range": "1.37 eV, 17% of their mean size (0.83 eV without RPBE)", "signs": "agree"}, "formation_energy_per_atom_eV": {"rev-vdW-DF2": 1.94, "r²SCAN+rVV10": 2.14, "optB88-vdW": 1.93, "RPBE": 2.28}, "in_rev-vdW-DF2": {"bonded": "C to 2 Si and 1 W (×3); C to 1 Si and 1 W", "bonds_to_the_slab_Å": {"C1–Si(s)": [1.92, 1.93], "C1–W(s)": [2.3], "C2–W(s)": [2.15], "C2–Si(s)": [2.4], "C3–Si(s)": [1.86, 1.89], "C3–W(s)": [2.32], "C4–Si(s)": [1.89, 1.96], "C4–W(s)": [2.29]}, "own_bonds_Å": {"C1–C2": 1.5, "C2–C3": 1.43, "C2–C4": 1.5}, "bader_charge_e": -4.47, "bader_charges_e": {"C1": -1.39, "C2": -0.1, "C3": -1.49, "C4": -1.49}, "work_function_eV": {"clean": 4.63, "with_it": 4.63}, "d_band_centre_of_the_bonded_atoms_when_clean_eV": -0.31, "largest_move_of_a_slab_atom_Å": 0.9, "wavenumbers_cm-1": "407 427 461 480 495 623 737 785 805 944 1008 1248", "poses_and_their_eV_above_it_on_the_structures_mesh": [["C to 2 Si and 1 W (×3); C to 1 Si and 1 W", 0.0], ["C to 2 Si and 1 W (×2); C to 1 W; C to 1 Si and 1 W", 0.08], ["C to 2 Si and 1 W (×3); C to 1 Si and 1 W", 0.16], ["C to 3 Si and 1 W; C to 1 W; C to 1 Si and 1 W; C to 2 Si and 1 W", 0.35], ["C to 2 Si; C to 2 Si and 1 W; C to 1 Si and 1 W", 0.81]], "structure_Å": "C1 0.00 0.00 0.87; C2 -0.74 1.30 0.83; C3 -0.04 2.51 0.52; C4 -2.01 0.99 0.10; W(s) -0.13 0.97 -1.21; Si(s) 1.82 -0.03 0.23; Si(s) -1.55 -0.83 0.10; Si(s) -0.98 3.80 -0.43; Si(s) 1.82 2.41 0.17; Si(s) -2.58 1.86 -1.56"}, "notes_on_the_results": {"doubts": ["It moves an atom of the slab by 0.9 Å, so it doesn't simply lie on the face as that was cut."]}, "run_times": ["a search for a fragment's poses with the learned potential PET-MAD (88 atoms): 442 s on 16 vCPUs (AMD EPYC).", "relaxations with a learned potential, and not DFT (88 atoms): 18 s on one shared H100.", "rev-vdW-DF2 relaxation of a slab, 6 runs (84 to 88 atoms): 26 to 173 s each on 16 vCPUs (AMD EPYC, Intel Xeon).", "rev-vdW-DF2 single point on a slab, with a search for lower electronic states, 4 runs (84 to 88 atoms): 18 to 607 s each on 16 vCPUs (AMD EPYC, Intel Xeon).", "r²SCAN+rVV10 single point on a slab, with a search for lower electronic states, 2 runs (84 to 88 atoms): 68 to 155 s each on 16 vCPUs (AMD EPYC, Intel Xeon).", "optB88-vdW single point on a slab, with a search for lower electronic states, 2 runs (84 to 88 atoms): 23 to 33 s each on 16 vCPUs (AMD EPYC).", "RPBE single point on a slab, with a search for lower electronic states, 2 runs (84 to 88 atoms): 18 to 38 s each on 16 vCPUs (AMD EPYC, Intel Xeon).", "rev-vdW-DF2 force constants of an adsorbate by finite differences in the DFT code (88 atoms): 266 s on 16 vCPUs (AMD EPYC)."]}